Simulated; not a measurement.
{"formula": "LiGeCl3", "space_group": "R3m", "property": "effective masses", "method": {"name": "r²SCAN+rVV10 without spin–orbit coupling or phonons, as the bare bands' conductivity masses, averaged over each edge's carriers at 300 K", "program": "The DFT code and BoltzTraP2 26.3.1", "known_error": "We have no test on bands as narrow as its holes', whose masses depend strongly on the functional, and whose real carriers often hop as small polarons, while in our tests the electrons' masses of 12 semiconductors were 8% off HSE06's."}, "notes": ["A carrier's mass is the harmonic mean over directions.", "The distance to the next band is the least at one k-point, among the states within 0.1 eV of the edge.", "Coordinates of k are in the reciprocal axes of the conventional cell.", "The remaining notes are on the crystal's structure and ground state.", "The gap of a halide in r²SCAN+rVV10 is typically 25 to 35% too narrow, by our tests."], "structure": {"cell": {"a": 6.869, "c": 9.271}, "sites": [["Li", "3a", 0, 0, 0], ["Ge", "3a", 0, 0, 0.3427], ["Cl", "9b", 0.1736, 0.8264, 0.858]], "relaxed_in": "r²SCAN+rVV10", "starting_structure": "a calculated one from the Alexandria database"}, "values": {"electron_mass_mₑ": 1.0, "electron_masses_by_direction_mₑ": {"in the ab plane": 0.92, "along c": 1.4}, "electron_density_of_states_mass_mₑ": 2.6, "effective_density_of_conduction_states_at_300_K_per_cm3": 1.1e+20, "conduction_bottom_at": "zone-boundary point k = (0.5, 0, 0.5)", "distance_to_the_next_conduction_band_eV": 0.55, "hole_mass_mₑ": 4.4, "hole_masses_by_direction_mₑ": {"in the ab plane": 3.6, "along c": 7.8}, "hole_density_of_states_mass_mₑ": 12, "effective_density_of_valence_states_at_300_K_per_cm3": 1e+21, "valence_top_at": "near k = (0.29, 0.29, 0)", "distance_to_the_next_valence_band_eV": 0.5}, "ground_state": {"method": "r²SCAN+rVV10", "program": "dft", "energy_above_hull_meV_per_atom": 32, "magnetic_order": "none"}, "notes_on_the_results": {"notes": ["The remaining notes are on the crystal's structure and ground state.", "Another structure of this formula, one built by analogy in space group R3c, lies 9 meV per atom below the crystal."]}, "run_times": {"this_property": ["r²SCAN+rVV10 single point with band energies, 2 runs (5 atoms, 80 k-points): 7 s (bands at 1 k-point) and 8 s (bands at 58 k-points) on 4 vCPUs (Intel Xeon).", "r²SCAN+rVV10 single point with band energies, 4 runs (5 atoms, 80 k-points): from 7 s (bands at 268 k-points) to 13 s (bands at 282 k-points) on 16 vCPUs (Intel Xeon), summing to 41 s.", "BoltzTraP2, band interpolation and Boltzmann transport (5 atoms, 4 bands, 568 irreducible k-points): 9 s on 4 vCPUs (AMD EPYC).", "Together these used 13 vCPU-minutes."]}}